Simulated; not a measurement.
{"formula": "Fr2HgPoS", "space_group": "P2_1/m", "property": "electric field gradients and quadrupole couplings", "method": {"name": "r²SCAN+rVV10", "program": "dft", "known_error": "These runs use's own PAW data, which differ from the ground state's."}, "notes": ["The gradients are for atoms at rest. Vzz is the tensor's principal value of largest size. A coupling is the size of eQVzz/h, for the isotope's tabulated quadrupole moment Q (Stone, IAEA, INDC(NDS)-0833, 2021). A site's number counts its element's sites in the structure's order.", "Spin–orbit coupling is left out, which can move the gradients at and beside Hg and Po. In our tests it moved some heavy elements' by next to nothing, and Bi's in Bi₂Se₃ by over half.", "The remaining notes are on the crystal's structure and ground state.", "Nearly all the compounds of Fr and Po from which the hull is built are copies of like elements' compounds, so a missing competing phase is likelier than usual.", "The ground state's two gaps alone don't show whether spin–orbit coupling has inverted the bands.", "Without spin–orbit coupling, the gap in r²SCAN+rVV10 of a compound of Pb, Bi or Po can be far wider than the real one, as it is in PbTe and Bi₂Te₃.", "With spin–orbit coupling a gap in r²SCAN+rVV10 is usually too narrow, unless the bands are inverted, so it needn't be nearer the real one than the gap without."], "caution": "Some of these results are doubtful; see the notes after them.", "structure": {"cell": {"a": 8.486, "b": 4.81, "c": 11.479, "beta": 106.53}, "sites": [["Fr", "2e", 0.1781, 0.25, 0.3923], ["Fr", "2e", 0.2353, 0.25, 0.9702], ["Hg", "2e", 0.5304, 0.25, 0.742], ["Po", "2e", 0.6706, 0.25, 0.3058], ["S", "2e", 0.826, 0.25, 0.825]], "relaxed_in": "r²SCAN+rVV10", "starting_structure": "a guess, made by putting other elements into another crystal's structure, with its cell estimated from like compounds, by learned potentials and a fit to DFT's volumes"}, "values": {"sites": {"Fr1": {"Vzz_1e21_V_per_m2": 17.2, "asymmetry": 0.49}, "Fr2": {"Vzz_1e21_V_per_m2": -13.1, "asymmetry": 0.85}, "Hg": {"Vzz_1e21_V_per_m2": 55.0, "asymmetry": 0.57, "Vzz_axis": "at 89° to its shortest bond (to S)", "isotope": "201Hg", "quadrupole_coupling_size_MHz": 515, "highest_NQR_line_MHz": 271}, "Po": {"Vzz_1e21_V_per_m2": -74.9, "asymmetry": 0.99}, "S": {"Vzz_1e21_V_per_m2": 15.2, "asymmetry": 0.24, "isotope": "33S", "quadrupole_coupling_size_MHz": 25.5, "highest_NQR_line_MHz": 12.9}}}, "ground_state": {"method": "r²SCAN+rVV10", "program": "dft", "energy_above_hull_meV_per_atom": 0, "magnetic_order": "none"}, "notes_on_the_results": {"notes": ["We haven't compared a gradient at Fr1, Fr2, Hg and Po with measurement, so the known error doesn't cover it.", "Where the asymmetry is near 1, Vzz's sign and axis say little."]}, "run_times": {"this_property": ["r²SCAN+rVV10 single point with electric field gradients (10 atoms, 96 k-points): 50 s on 4 vCPUs (Intel Xeon)."]}}